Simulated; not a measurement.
{"formula": "Ge", "space_group": "Fd-3m", "property": "point defect", "of": {"defect": "P on Ge's site", "site": ["Ge", "8a", 0.125, 0.125, 0.125]}, "method": {"name": "HSE06 supercell at one k-point, with the atoms held where r²SCAN left them after a search in PBEsol, and corrected for its size", "program": "VASP 6.6.1, with our DFT code for the band gap and the permittivities, and pydefect 0.10.1 for the correction", "known_error": "Twenty donors' levels were 0.13 eV from measured ones on average, but the eight deeper than 0.1 eV were 0.3 off and the worst 1.2."}, "notes": ["A DX centre isn't ruled out, since the search has missed that deep state of charge −1 in other such donors. Only the nearest neighbours are listed, so longer bonds may be left out.", "A shallow level's depth isn't the hybrid's own, since the model takes its mass and permittivity from the study in r²SCAN."], "caution": "Some of these results are doubtful; see the notes after them.", "structure": {"origin_choice": 2, "cell": {"a": 15.249}, "sites": [["Ge", "8a", 0.125, 0.125, 0.125], ["Ge", "32e", 0.2169, 0.2169, 0.2169], ["Ge", "96g", 0.0674, 0.0674, 0.3704]], "relaxed_in": "r²SCAN", "starting_structure": "a calculated one from the Materials Project"}, "values": {"host_band_gap_eV": 1.42, "stable_charges": [1, 0], "transition_levels": [{"charges": "+1/0", "above_valence_band_eV": 1.4, "below_conduction_band_eV": 0.02, "kind": "shallow donor"}]}, "measured": ["Measured on Ge (diamond, Fd-3m): defect level below the conduction band 0.012 eV (for P, donor).", "Measured on Ge (phase not stated): defect level below the conduction band 0.012 eV (for P, 50 to 200 K, donor, electrical measurement)."], "ground_state": {"method": "r²SCAN", "program": "our DFT code", "energy_above_hull_meV_per_atom": 45, "magnetic_order": "none"}, "notes_on_the_results": {"notes": ["Charges from +1 to −1 were calculated, in a supercell of 68 atoms whose images lie 10.8 Å apart. There, at one mean-value k-point, away from Γ, VASP relaxed nine defect structures with PBEsol, and then, with r²SCAN, the best at each charge that the defect held. A relaxation stops, often at its first step in the second functional, once it is predicted to gain under 4 meV more in the first or 8 meV in the second, and that gain is counted. One that runs out of steps may have up to 50 meV left. The size correction (after Kumagai and Oba) uses a static permittivity of 11.6. Of three sites it is on the one that is lowest at a charge of +1, by 0.11 and 0.29 eV in PBEsol. Its other charges were started only there, and on another site its levels may differ.", "VASP then ran HSE06 on two of the defect's structures and on the perfect cell, with the atoms held. Those are the states that were stable in r²SCAN or might become so, and the hybrid hasn't tested any other charge. The valence-band top is the perfect cell's highest level, moved by r²SCAN's step from its k-point to the true top, and the gap of 1.4 eV is HSE06's by our DFT code.", "As the Fermi level rises through the gap, the defect's charge goes from +1 to 0. (+1/0) is shallow: no deeper state of its electron was found, and a hydrogen-like model with a calculated band mass of 0.2 free-electron masses binds it by roughly 0.02 eV. No negative state was found to be stable in the gap.", "Counting from the valence-band top, the study from r²SCAN's energies, in the same gap, has (+1/0) shallow, about 0.02 eV from the conduction-band bottom by a hydrogen-like model.", "At a charge of +1, it has 4 Ge at 2.39 Å, where Ge had 4 Ge at 2.43 Å.", "In HSE06 some of the charge is in a band at a charge of 0, so that state is left out.", "These further numbers aren't settled. A state at a charge of 0 isn't counted, since some of the charge is in a band. If it is counted, then by HSE06's own states, at +1 and 0, (+1/0) lies 0.47 eV inside the conduction band. The energy of so spread an electron depends on the cell. At its one k-point, the perfect crystal's lowest empty level lies 0.69 eV above the conduction-band bottom, and the electron gains up to 0.07 eV by exchange with itself.", "The remaining notes are on the crystal's structure and ground state.", "Another structure of this formula, a measured one (COD 9011999) in space group Fd-3m too but with its atoms arranged differently, lies 44 meV per atom below the crystal.", "At its size, the gap in r²SCAN is typically 20 to 40% too narrow, by our tests, and can be under half the real one."]}, "run_times": {"this_property": ["Our DFT code, r²SCAN single point (34 atoms, 16 k-points): 17 s on 4 vCPUs (AMD EPYC).", "Our DFT code, HSE06 single point with band energies (34 atoms, 16 k-points, bands at 1 k-point): 1.9 min on 32 vCPUs (AMD EPYC).", "Our DFT code, r²SCAN single point with band energies (34 atoms, 3×3×3 k-mesh, bands at 4 k-points): 10 s on 16 vCPUs (AMD EPYC).", "Our DFT code, r²SCAN DFPT Γ-point phonons, permittivity and Born charges with their ground state (34 atoms, 3×3×3 k-mesh, 4×4×4 k-mesh for the density and further k-points of its own for the field's response): 4.8 min on 16 vCPUs (AMD EPYC).", "pydefect, finite-size charge corrections, 9 runs: 3 s each on 4 vCPUs (AMD EPYC), summing to 27 s.", "Its runs, timed or not, include those on the perfect crystal, and the semilocal search for the defect's structures."]}}